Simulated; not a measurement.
{"formula": "Ca4Mg4Fe3H22", "space_group": "P-43m", "property": "lattice thermal conductivity", "of": {"temperature_K": 300}, "method": {"name": "the phonons' Boltzmann equation with three-phonon, four-phonon and isotope scattering, and wave-like tunnelling between branches, on forces from r²SCAN", "program": "The DFT code, phono3py 4.13 and FourPhonon 1.3, with our own scripts for the force constants", "known_error": "In our tests near 300 K, some in PBEsol, crystals that were too anharmonic for this method or had imaginary modes came out at 0.3 to 4 times the measured value."}, "notes": ["The crystal is taken as perfectly ordered, and any mixing of its elements on one kind of site, as in a solid solution, would usually lower the conductivity, and greatly if their masses differ widely.", "An element's sites are numbered in the order in which the structure lists them.", "Wavevectors q are in the reciprocal axes of the conventional cell.", "The remaining notes are on the crystal's structure and ground state.", "The gap in r²SCAN is typically 20 to 30% too narrow, by our tests."], "caution": "Some of these results are doubtful; see the notes after them.", "structure": {"cell": {"a": 6.635}, "sites": [["Ca", "4e", 0.2075, 0.2075, 0.2075], ["Mg", "4e", 0.711, 0.711, 0.711], ["Fe", "3c", 0, 0.5, 0.5], ["H", "4e", 0.8712, 0.8712, 0.8712], ["H", "6g", 0.2363, 0.5, 0.5], ["H", "12h", 0.263, 0.5, 0]], "relaxed_in": "r²SCAN", "starting_structure": "a calculated one from the Materials Project"}, "values": {"conductivity_W_per_m_K": null}, "ground_state": {"method": "r²SCAN", "program": "dft", "energy_above_hull_meV_per_atom": 0, "magnetic_order": "none"}, "notes_on_the_results": {"notes": ["The conductivity isn't settled, since at 300 K the calculated widths of its phonons are on average 41.7% of their frequencies, counting none as over 100%, and we trust this perturbation theory only up to 8%. Without four-phonon scattering, whose calculated rates are unsure once they are so high, the mean width would be 11.5%. The fitted force constants give no imaginary phonon.", "The solution itself came to 0.86 W/(m K), as a mean over directions. That and the figures below may be far off, and count as no values. In our tests, crystals that were too anharmonic mostly came out at 0.4 to 0.9 times their measured conductivities, but CuI at 4 times. The force constants were fitted to the forces in 44 randomly displaced supercells, with Born charges found by perturbation theory with r²SCAN.", "The heat capacity is 2.18 MJ/(m³ K). In displacements as large as classical thermal motion's, the cubic forces are 19% of the harmonic ones. The strongest bonds set that figure, which says little of a loosely held atom. Over all the modes, most of which carry little heat, the phonons' widths are on average 41.7% of their frequencies, and would be 11.5% without four-phonon scattering. Four-phonon collisions make 52% of the scattering of those that carry the heat.", "Half of the heat is carried by phonons below 70 cm⁻¹, and nine tenths below 204, in a spectrum that reaches 1889 and whose widest gap runs from 1402 to 1638. Half is carried by free paths of over 1.4 nm, in modes that hold 0.86% of the heat capacity. Half is carried by phonons that are faster than 4.1 km/s, and half by those that live longer than 0.32 ps. These medians follow whichever modes still carry the heat, so more scattering can raise them.", "By frequency, in steps of 50 cm⁻¹ from zero, the shares of the heat are 20, 46, 16, 7, 4, 2 and 1%, with 4% above 350. By branch, counted from the lowest at each wavevector, the first 6 carry 5, 18, 39, 6, 1 and 9%, and the other 93 together 22%.", "These are the 8 modes with the largest shares of the heat on this mesh of 125 wavevectors, each with its number of equivalent wavevectors, its frequency, speed and lifetime, and their joint share: branch 3 at q = (1/5, 1/5, 0), ×12, 62 cm⁻¹, 4.2 km/s, 1.2 ps, 17.7%; branch 2 at q = (1/5, 0, 0), ×6, 44 cm⁻¹, 4.2 km/s, 1.2 ps, 10.1%; branch 3 at q = (1/5, 0, 0), ×6, 44 cm⁻¹, 4.2 km/s, 1.2 ps, 10.1%; branch 3 at q = (2/5, 1/5, 0), ×24, 93 cm⁻¹, 3.6 km/s, 0.33 ps, 5.4%; branch 4 at q = (1/5, 0, 0), ×6, 70 cm⁻¹, 6.7 km/s, 0.23 ps, 5.2%; branch 6 at q = (1/5, 1/5, 1/5), ×8, 118 cm⁻¹, 5.9 km/s, 0.24 ps, 4.2%; branch 9 at q = (2/5, 1/5, 1/5), ×24, 155 cm⁻¹, 3.6 km/s, 0.16 ps, 2.5%; branch 6 at q = (2/5, 0, 0), ×6, 132 cm⁻¹, 5.3 km/s, 0.24 ps, 2.3%. The modes nearest Γ also stand for the longer waves that the mesh misses, so their shares, and those of the lowest frequencies, depend on the mesh. The four-phonon rates are sampled at random, so the lifetime and share of a mode that is scattered mostly that way can be far off.", "It would be 65% higher without four-phonon scattering, the same with one isotope of each element, and the same by relaxation times. Tunnelling between modes gives 70% of it, or 0.60 W/(m K), which is left out of the shares of the heat above. Our own correction for the longest sound waves, which phono3py's mesh samples poorly, gives 6% of the conductivity. In grains of 100 nm, whose walls scatter every phonon, it is 0.85 W/(m K), or 99% as much. That includes 0.60 W/(m K) of tunnelling, which was calculated again with the walls' scattering added to the modes' widths. Of the heat in those grains, tunnelling aside, half is carried below 80 cm⁻¹ and nine tenths below 204, and the lowest three branches carry 61%. Tunnelling isn't calculated again for the mean values without four-phonon scattering and with one isotope of each element, but is held at 0.60 W/(m K).", "By the fitted force constants, the lowest optical mode at Γ is 20 cm⁻¹, with 48% of its kinetic energy on Fe and 47% on H (27% on H2 and 20% on H3); and the lowest mode of the waves that double the cell, at X, is 38 cm⁻¹, with 48% of its kinetic energy on Fe and 46% on H (27% on H2 and 19% on H3). Under 40 cm⁻¹ the fit can be off by tens of cm⁻¹, and can hide a weak instability. A mode can be low because its atoms are heavy, so these shares needn't show which atom is held most loosely.", "At 300 K its phonons are strongly damped. Heat then also shifts their frequencies, which is left out, and can change the value by a third or more. The widths and the four-phonon share may be too high, and the conductivity too low, since the crystal has stiff bonds, with phonons up to 1889 cm⁻¹, and where such bonds swing, as in a molecular ion, this method can overstate four-phonon scattering. Hydrogen's zero-point motion is large, and its effect on the force constants is left out. In our test, r²SCAN gave LiH 1.5 times its measured conductivity, and NaH 3 times a pressed pellet's.", "In its harmonic spectrum, by frozen waves, a mode at Γ or on the zone's boundary is too soft, beside the calculation's noise, to be sure of its frequency or that it's real."]}, "run_times": {"this_property": ["Drawing of randomly displaced supercells: 3 s on 4 vCPUs (AMD EPYC).", "r²SCAN single point, 48 runs: from 9 s (132 atoms, 4 k-points) to 34 s (165 atoms, 12 k-points) on 16 vCPUs (AMD EPYC), summing to 14 min.", "r²SCAN DFPT permittivity and Born charges with their ground state (33 atoms, 54 k-points, further k-points of its own for the field's response): 16 s on 16 vCPUs (AMD EPYC).", "phono3py and FourPhonon, phonon Boltzmann transport with three-phonon scattering and randomly sampled four-phonon processes, after a fit of force constants to given forces (33 atoms, 125 three-phonon q-points): 1.9 min on 16 vCPUs (AMD EPYC).", "Together these used 4.4 vCPU-hours."]}}